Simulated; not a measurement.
{"kind": "a ferroelectric domain wall's energy and its barrier to moving", "material": "AlN", "phase": "wurtzite (P6₃mc), whose non-polar parent has flat hexagonal layers. That phase is assumed, and needn't be the stable one, nor switch in practice", "condition": "a bulk crystal strained across its polar axis, by −1% in both directions, with c relaxed, as in a film", "wall": "180° wall on (31-40), an IDB* with a kink every 3½ cells, whose step moves those kinks", "method": "Plane-wave PAW DFT at 0 K, with no applied field and no zero-point energy, in our DFT code, whose builds are named with the runs below. The main method is r²SCAN+rVV10, on whose forces the structures were relaxed. The periodic cell has 140 sites and two walls, and is 26 Å long. Its first two vectors are the single domain's, and its third was free, under that domain's own stress, so that the energies are enthalpies. The two domains were joined at a plane and relaxed, from 3 starts. The learned potential PET-MAD then relaxed 15 shaken or shifted copies of one wall, and found no other low form that passed our tests. The step is a climbing elastic band of 7 images, on which one wall moves by 0.74 Å to its next like place, everywhere at once. PET-MAD relaxed 4 starting paths, and DFT 2 of them, with steps that the potential proposed. All that was done again in r²SCAN and PBEsol, each from its own relaxed crystal. The values in LDA and HSE06 are single points on the main method's structures, stretched to each one's own lattice, which tend to agree better than separate relaxations would. Our DFT code's energies are on a 4×2×1 k-mesh through Γ, where the relaxations had it shifted, at a cutoff of 540 eV (510 in HSE06). Its search for lower electronic states was on for each of those points, which were closed shells, without spin. A real wall moves far more easily, by small nuclei and with the help of heat.", "numerical_checks": "In a few early wurtzites and PbTiO₃, VASP's wall energies and barriers on the same structures lay within 3% of these. In 19 walls a search three times as wide changed no energy by over 0.1%, and lowered no barrier by over 3.4 mJ/m² (7%). In short cells of 17 wurtzites and PbTiO₃ the RPA's wall energies lay 3 to 14% over r²SCAN's, and its barriers within 9%. In AgI, CuI and CuBr its energies were 25 to 290% higher, and its barriers up to 41%. In nine fluorites its energies lay within 3%, but for the Pbca wall's, which were about 10 mJ/m² (35 to 71%) lower, and its barriers were up to 54% higher. In longer cells GaN's values moved by under 1%, and the energy and barrier of PbTiO₃'s 90° wall by 1.5 and 11%.", "series": ["The 180° wall on (31-40), an IDB* with a kink every 3½ cells, whose step moves those kinks, in bulk AlN that is strained across its polar axis, changing the biaxial strain"], "lab_check": "No measured barrier or binding energy was found, nor any directly measured wall energy, so those are unchecked. The main method met five of six marks on walls' structure and gap, which were set beforehand. At GaN's (10-10) wall one domain's Ga layers lie 7.5 pm along c from the other's N layers, against a measured 8 ± 1 (7% less), and the wall expands by 4.7 pm, against 0 ± 4, which is the miss (1.7% of the planes' spacing; Labat et al., doi:10.1021/acsnano.5b03857). That plane is lower than (11-20), as is seen. The gap there is unchanged within 0.4%, where luminescence suggests a fall of 0.55% (arXiv:1607.04036). That met its mark only barely, so small changes of a gap shouldn't be trusted. In GaN with 31% Sc, the steps between facing columns are 2% larger for the metals, and 15% smaller for N, than those imaged in a film that its authors modelled at that share (arXiv:2312.08645).", "wall_energy_mJ_per_m2": {"r²SCAN+rVV10": 300.0, "r²SCAN": 285.2, "PBEsol": 296.0, "LDA": 311.9, "HSE06": 290.2}, "barrier_to_one_step_mJ_per_m2": {"r²SCAN+rVV10": 163.7, "r²SCAN": 163.4, "PBEsol": 150.2, "LDA": 158.6, "HSE06": 161.6}, "agreement": "The methods agree on the sign of the wall's energy, and span 9% of the largest value. The methods agree on the sign of the barrier, and span 8% of the largest value.", "frame": "The wall lies in the xy plane, with the domain A above it and B below, and a step moves it upwards, so that B grows. From the non-polar parent, A's cations are shifted against its anions towards +x, and B's towards −x, and at a 90° wall both towards +z as well. A row is a line of atoms along x.", "in_r²SCAN+rVV10": {"single_domain": {"lattice_Å": {"a": 3.073, "c": 5.0}, "tensile_stress_GPa": {"a": -5.1, "c": 0.0}, "change_of_polarisation_as_the_wall_passes_by_Berry_phases_µC_per_cm2": 279.4}, "expansion_across_the_wall_pm": 3, "offset_of_A's_cation_lattice_from_B's_along_x_and_y_pm": [71, 0], "rows_across_the_wall": {"columns": "element, height above the wall (Å), shift along x (Å) from the middle of its three anions in the basal plane and the two along c", "rows": ["Al -6.0 -0.605", "Al -5.8 -0.605", "Al -5.3 -0.605", "Al -5.0 -0.604", "Al -4.6 -0.608", "Al -4.3 -0.604", "Al -3.8 -0.610", "Al -3.6 -0.606", "Al -3.1 -0.608", "Al -2.8 -0.608", "Al -2.3 -0.611", "Al -2.1 -0.608", "Al -1.6 -0.494", "Al -1.4 -0.610", "Al -0.9 -0.495", "Al -0.6 -0.494", "Al -0.1 -0.496", "Al 0.1 0.496", "Al 0.6 0.494", "Al 0.9 0.495", "Al 1.4 0.610", "Al 1.6 0.494", "Al 2.1 0.608", "Al 2.3 0.611", "Al 2.8 0.608", "Al 3.1 0.608", "Al 3.6 0.606", "Al 3.8 0.610", "Al 4.3 0.604", "Al 4.6 0.608", "Al 5.0 0.604", "Al 5.3 0.605", "Al 5.8 0.605", "Al 6.0 0.605", "Al 6.5 0.605"]}, "bonds_and_charges": {"about": "An ion's neighbours are the counter-ions within 1.27 times the mean of its three shortest bonds.", "in_a_domain": {"Al": {"ions_by_number_of_neighbours": {"4": 2}, "shortest_mean_longest_bond_Å": [1.874, 1.879, 1.895], "least_and_most_Bader_charge": [2.5, 2.5]}, "N": {"least_and_most_Bader_charge": [-2.5, -2.5]}}, "within_2.9_Å_of_the_wall": {"Al": {"ions_by_number_of_neighbours": {"4": 16}, "shortest_mean_longest_bond_Å": [1.841, 1.872, 1.915], "least_and_most_Bader_charge": [2.5, 2.51]}, "N": {"least_and_most_Bader_charge": [-2.51, -2.5]}}, "the_same_at_the_top_of_the_step": {"Al": {"ions_by_number_of_neighbours": {"3": 1, "4": 15}, "shortest_mean_longest_bond_Å": [1.825, 1.87, 1.957], "least_and_most_Bader_charge": [2.49, 2.51]}, "N": {"least_and_most_Bader_charge": [-2.52, -2.48]}}}, "step": {"wall's_area_in_the_cell_Å2": 55.4, "images'_energies_meV": [0, 142, 451, 566, 447, 566, 440, 125, 0], "share_of_the_step's_dipole_by_formal_charges": [0.0, 0.09, 0.21, 0.32, 0.5, 0.68, 0.8, 0.92, 1.0], "furthest_move": "Al, by 0.69 Å", "order": "The cell's 2 moving rows go one after another.", "field_that_would_tilt_every_image_below_the_start_to_first_order_MV_per_cm": 30.0}}, "in_r²SCAN": {"lattice_Å": {"a": 3.076, "c": 5.006}, "tensile_stress_GPa": {"a": -5.1, "c": 0.0}, "change_of_polarisation_as_the_wall_passes_by_Berry_phases_µC_per_cm2": 278.8}, "in_PBEsol": {"lattice_Å": {"a": 3.082, "c": 5.012}, "tensile_stress_GPa": {"a": -4.7, "c": 0.0}, "change_of_polarisation_as_the_wall_passes_by_Berry_phases_µC_per_cm2": 277.3}, "band_edges": {"about": "On the k-mesh, with the potentials lined up in the middles of the domains.", "r²SCAN+rVV10": {"gap_of_a_single_domain_eV": 5.11, "gap_of_the_cell_with_walls_eV": 4.977, "shifts_of_its_valence_and_conduction_edges_eV": [0.11, -0.03]}, "HSE06": {"gap_of_a_single_domain_eV": 5.846, "gap_of_the_cell_with_walls_eV": 5.719, "shifts_of_its_valence_and_conduction_edges_eV": [0.1, -0.02]}}, "structure_in_r²SCAN+rVV10": {"about": "The atoms within 5.5 Å of the plane where the domains were joined, in Å.", "cell": [[5.0, 0.0, 0.0], [0.0, 11.079, 0.0], [0.0, 6.388, 25.897]], "atoms": ["Al 2.068 5.022 -5.307", "N 0.173 5.022 -5.307", "Al -0.431 0.335 -5.056", "N 2.673 0.336 -5.057", "Al 2.066 2.042 -4.572", "N 0.173 2.042 -4.569", "Al -0.431 8.430 -4.318", "N 2.673 8.429 -4.320", "Al 2.065 -0.946 -3.834", "N 0.173 -0.945 -3.829", "Al -0.432 5.448 -3.585", "N 2.673 5.445 -3.585", "Al 2.066 7.148 -3.094", "N 0.172 7.150 -3.088", "Al -0.435 2.463 -2.843", "N 2.678 2.469 -2.849", "Al 2.063 4.167 -2.351", "N 0.177 4.165 -2.356", "Al -0.436 -0.517 -2.099", "N 2.681 -0.520 -2.110", "Al 2.078 1.178 -1.653", "N 0.163 1.179 -1.646", "Al -0.437 7.584 -1.360", "N 2.681 7.578 -1.369", "Al 2.079 9.274 -0.908", "N 0.164 9.277 -0.903", "Al -0.424 4.628 -0.654", "N 2.666 4.616 -0.653", "Al 2.076 6.290 -0.166", "N 0.167 6.301 -0.160", "Al 0.265 1.623 0.166", "N 2.174 1.612 0.160", "Al 2.766 3.285 0.654", "N -0.325 3.298 0.652", "Al 0.263 9.717 0.909", "N 2.177 9.715 0.903", "Al 2.779 0.329 1.361", "N -0.339 0.334 1.369", "Al 0.263 6.735 1.654", "N 2.179 6.735 1.646", "Al 2.778 8.430 2.101", "N -0.339 8.433 2.111", "Al 0.278 3.747 2.351", "N 2.165 3.748 2.356", "Al 2.776 5.450 2.842", "N -0.336 5.444 2.849", "Al 0.276 0.765 3.094", "N 2.169 0.763 3.089", "Al 2.774 2.465 3.585", "N -0.331 2.468 3.584", "Al 0.277 8.859 3.835", "N 2.169 8.858 3.830", "Al 2.772 10.562 4.319", "N -0.331 10.563 4.321", "Al 0.275 5.872 4.571", "N 2.169 5.872 4.568", "Al 2.773 7.578 5.057", "N -0.331 7.577 5.059", "Al 0.274 2.891 5.306", "N 2.168 2.891 5.306"]}, "run_times": ["r²SCAN+rVV10 relaxation of the unit cell in our DFT code, with starts or steps proposed by the learned potential PET-MAD, and its Berry phases, 2 runs (4 atoms): 26 to 28 s each on 8 vCPUs (AMD EPYC).", "r²SCAN+rVV10 relaxations and elastic bands of a clean wall in our DFT code, with starts or steps proposed by the learned potential PET-MAD (140 atoms): 1,395 s on 8 vCPUs (AMD EPYC).", "r²SCAN+rVV10 single points in our DFT code, with a search for lower electronic states (140 atoms): 145 s on 8 vCPUs (AMD EPYC).", "LDA relaxation of the unit cell in our DFT code, with starts or steps proposed by the learned potential PET-MAD, and its Berry phases, 2 runs (4 atoms): 17 to 21 s each on 8 vCPUs (AMD EPYC).", "LDA single points in our DFT code, with a search for lower electronic states (140 atoms): 109 s on 8 vCPUs (AMD EPYC).", "HSE06 relaxation of the unit cell in our DFT code, with starts or steps proposed by the learned potential PET-MAD, 2 runs (4 atoms): 19 to 30 s each on 8 vCPUs (AMD EPYC).", "HSE06 single points in our DFT code, with a search for lower electronic states (140 atoms): 38 s on one H100.", "r²SCAN relaxation of the unit cell in our DFT code, with starts or steps proposed by the learned potential PET-MAD, and its Berry phases, 2 runs (4 atoms): 22 to 35 s each on 8 vCPUs (AMD EPYC).", "r²SCAN relaxations and elastic bands of a clean wall in our DFT code, with starts or steps proposed by the learned potential PET-MAD (140 atoms): 1,355 s on 8 vCPUs (AMD EPYC).", "r²SCAN single points in our DFT code, with a search for lower electronic states (140 atoms): 102 s on 8 vCPUs (AMD EPYC).", "PBEsol relaxation of the unit cell in our DFT code, with starts or steps proposed by the learned potential PET-MAD, and its Berry phases, 2 runs (4 atoms): 20 to 31 s each on 8 vCPUs (AMD EPYC).", "PBEsol relaxations and elastic bands of a clean wall in our DFT code, with starts or steps proposed by the learned potential PET-MAD (140 atoms): 718 s on 8 vCPUs (AMD EPYC).", "PBEsol single points in our DFT code, with a search for lower electronic states (140 atoms): 66 s on 8 vCPUs (AMD EPYC)."]}